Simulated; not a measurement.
{"material": "amorphous In₆₇Mg₁₉W₁₄ oxide", "nominal_atomic_percent": {"In": 25.62, "Mg": 7.27, "O": 61.76, "W": 5.35}, "how_its_cells_were_made": "The learned potential PET-MAD-S 1.6 cooled 6 melts of about 101 atoms (starting temperature 3200 to 3400 K) at 70 to 75 K/ps, with its pressure corrected to DFT's, to 45% of their starting temperature, and then to 300 K in a few ps. VASP, in r²SCAN+rVV10 without spin, then relaxed each glass's atoms and volume at 0 K. Springs kept the hot anions from pairing. So fast a quench leaves more disorder than a real glass has, and the composition may really crystallise or unmix.", "cell": "Number 2 of 6. One cell's values scatter about the glass's.", "atoms_in_the_cell": {"In": 26, "Mg": 7, "O": 64, "W": 6}, "structure": {"method": "A learned potential's quench, last relaxed in r²SCAN+rVV10 by our DFT code.", "cubic_cell_side_angstrom": 11.0, "positions_angstrom": {"In": [[3.64, 4.02, 4.17], [8.8, 1.16, 8.36], [7.74, 8.79, 10.17], [9.09, 6.56, 4.65], [4.76, 3.59, 0.99], [10.54, 7.47, 1.26], [9.45, 4.37, 10.56], [7.12, 6.22, 1.55], [4.68, 6.58, 9.66], [1.39, 2.14, 1.88], [8.89, 0.71, 4.62], [2.32, 1.24, 5.28], [3.71, 9.18, 4.21], [1.73, 10.03, 8.61], [5.48, 0.51, 3.2], [5.42, 1.44, 6.43], [3.37, 4.22, 7.53], [6.61, 3.51, 9.31], [0.94, 2.01, 8.22], [1.02, 6.89, 9.27], [2.28, 9.73, 0.93], [7.72, 6.59, 7.86], [5.58, 6.39, 5.02], [10.35, 10.51, 10.96], [7.79, 9.28, 2.48], [9.88, 8.97, 7.09]], "Mg": [[0.47, 5.02, 2.81], [6.96, 9.25, 5.71], [7.17, 1.09, 0.13], [1.74, 4.17, 10.65], [7.48, 3.77, 6.24], [3.65, 1.61, 9.99], [5.21, 9.42, 0.91]], "O": [[6.67, 8.15, 0.87], [8.38, 10.85, 10.01], [2.76, 5.99, 10.34], [4.41, 0.69, 8.23], [6.25, 10.14, 7.3], [0.93, 8.88, 2.46], [10.35, 6.58, 3.1], [1.76, 0.47, 7.09], [10.08, 2.76, 7.93], [3.75, 5.5, 5.8], [3.73, 7.33, 2.93], [10.65, 3.99, 4.33], [8.14, 2.04, 2.99], [6.6, 5.48, 6.54], [2.49, 3.02, 9.04], [5.09, 5.79, 0.63], [9.19, 9.01, 0.81], [10.73, 9.09, 5.08], [3.3, 4.75, 2.03], [8.31, 7.85, 6.11], [6.11, 7.86, 8.88], [0.2, 5.08, 9.73], [3.79, 2.74, 6.07], [1.12, 3.4, 6.47], [2.39, 2.47, 3.63], [0.34, 3.78, 1.18], [5.28, 2.49, 2.71], [2.42, 8.04, 5.44], [2.09, 5.96, 7.58], [5.75, 10.16, 10.16], [4.89, 4.65, 8.85], [9.23, 5.0, 6.57], [3.64, 8.83, 8.27], [0.07, 6.55, 5.83], [1.45, 6.46, 1.48], [9.0, 2.46, 5.71], [6.62, 10.82, 1.56], [6.99, 4.09, 1.55], [0.75, 0.24, 1.39], [1.88, 5.41, 4.23], [0.05, 0.87, 4.36], [7.8, 5.16, 9.36], [0.03, 0.32, 9.19], [5.54, 2.2, 10.58], [6.97, 2.28, 7.62], [8.04, 4.66, 4.13], [8.95, 10.81, 6.7], [7.47, 7.34, 3.37], [4.01, 10.14, 2.28], [9.56, 10.35, 3.0], [0.73, 8.42, 7.86], [9.03, 7.97, 8.78], [3.75, 8.1, 0.41], [6.45, 2.62, 4.96], [4.43, 0.24, 5.02], [2.95, 10.72, 10.18], [5.33, 8.37, 5.17], [2.92, 2.6, 0.53], [2.05, 10.47, 4.15], [0.74, 8.66, 10.69], [7.16, 10.53, 4.26], [5.5, 4.86, 3.65], [9.03, 6.08, 0.68], [8.37, 2.54, 10.26]], "W": [[10.33, 3.67, 6.03], [0.27, 10.06, 3.72], [1.84, 6.42, 5.76], [7.02, 3.42, 3.33], [4.98, 9.98, 8.55], [3.25, 6.5, 1.42]]}}, "density": {"method": "The volume that VASP's r²SCAN+rVV10 gave after the learned potential's quench.", "known_error": "It was 4% from the measured density (root mean square) in 45 oxide glasses and dense films.", "g_per_cm3": 6.59}, "thermal_conductivity": {"method": "Calculated by the harmonic theory of Allen and Feldman, in r²SCAN+rVV10 without spin, by our plane-wave PAW DFT code. That relaxed the cell's atoms again at its volume, to 0.003 eV/Å, and found its force constants by perturbation theory, at 500 eV and Γ. They were interpolated to 4×4×4 wavevectors, with the long-ranged forces of the Born charges. A mode's diffusivity sums its couplings to the others by the heat flux, and we gave that sum's delta function a Gaussian's standard deviation of 1 meV, which is four spacings of the lower half of the modes. The modes have Bose–Einstein statistics, and the structure is frozen at every temperature. Anharmonicity, the long free paths of sound waves, any electrons' heat and a film's interfaces are left out.", "known_error": "It usually reads low, and it failed its check on films. For about 55 bulk oxide glasses at room temperature, it gave a median 0.8 of the measured value, and 0.65 to 1.1 for eight in ten. About a quarter of those were measured as diffusivities, which we multiplied by our own heat capacities. For 19 oxide and nitride films the median was 0.8 too, but that range was 0.5 to 1.6, and it predicted the changes between one laboratory's films no better than assuming none. In–Zn and In–Ga–Zn oxides read 0.45 to 0.75, and no oxide of Hf or Zr could be checked. Other temperatures are nearly unchecked, and the cold values can be much lower still, as Si₃N₄'s was at 100 K.", "cautions": ["Some of these results are doubtful; see the notes after them."], "at_300_k_w_per_m_k": 0.737, "along_x_y_and_z_at_300_k_w_per_m_k": [0.735, 0.779, 0.697], "by_temperature_w_per_m_k": {"100 K": 0.415, "150 K": 0.546, "200 K": 0.635, "250 K": 0.695, "300 K": 0.737, "400 K": 0.787, "500 K": 0.815, "600 K": 0.831}, "notes_on_the_results": {"cautions": ["In this cell, some interpolated modes away from Γ are imaginary, and are left out."]}}, "dielectric_response": {"method": "Perturbation theory in r²SCAN+rVV10 by our DFT code, on a shifted 2×2×2 mesh, with the ions' part from the harmonic modes at Γ. One soft mode can dominate that part in a cell.", "known_error": "These weren't themselves checked against measurements. In 356 oxide cells both constants were a median 2% above those of a method in VASP, whose static constant erred by about 25% against measured oxides. That one was 1.6 to 1.8 times too high for five of nine films with much La or Zr, and only 0.4 to 0.6 of the four highest measured constants, those of Nb₂O₅, SrTa₂O₆, LaLuO₃ and a bismuth borate.", "electronic_dielectric_constant": 4.25, "static_dielectric_constant": 18.8, "mean_born_charges_e": {"In": 3.35, "Mg": 2.12, "O": -2.1, "W": 5.44}}, "run_times": ["r²SCAN+rVV10 relaxation, perturbation theory with a field and Allen–Feldman sums in our DFT code (103 atoms): 646 s on 16 vCPUs (AMD EPYC)."]}